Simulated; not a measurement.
{"material": "amorphous SiO₂/largely crystalline HfO₂ with an oxide layer of 75% Sm and 25% P", "family": "dipole layers between amorphous silica and largely crystalline hafnia", "design": {"dopant": "Sm", "codopant": "P", "share": 25}, "added_cations_1e14_per_cm2": {"P": 1.81, "Sm": 5.44}, "method": "Learned potentials made this structure. NEP89 quenched the two films, and PET-MAD relaxed them, and then, with every mass set to 25 u, melted the middle of the stack at 5000 K, held it at 3200 K for 4.5 ps, cooled it to 1400 K in 9 ps and then to 100 K, and relaxed it. r²SCAN in our DFT code at 500 eV (PAW, Γ point, dipole correction) then relaxed it for up to 12 steps, towards 0.12 eV/Å. Atoms tagged 0 stayed where the potentials put them, and those tagged 2 moved as one body. The undoped stacks' and crystalline oxides' values were calculated beforehand in our DFT code, with the same PAW files. A threshold shift is the vacuum step of a blank, which is the same stack with a layer of HfO₂, less this stack's. The learned potential is poor for open 4f shells, so it melted Y in place of Sm, and only the DFT relaxation tells the two apart. There Sm is trivalent, with its 4f electrons held in the core, so their levels are left out of the gap. In trials with P alone, no chain of bonds joined the silica to the hafnia in 3 of 16 cells. The shift of such a cell is that of two separate faces with the oxide between them, and not of a bonded gate stack.", "check_against_measurements": "This method missed its check: for six elements, differences between mean shifts were 0.32 V off, where 0.25 was allowed and predicting no change gives 0.44. That supports a large change's direction, and not its size. The other quantities are unchecked. No measured shift was compared for P. No measured shift was compared for Sm.", "limits": "There is no silicon channel, gate metal or fixed charge, and the layer was put at the interface by hand. The potentials have no explicit long-range electrostatics. PET-MAD's energies favour large dipoles more than r²SCAN's do, so it probably exaggerates differences between layers. The slab's free faces can set its gap. The melt's height is fixed by an assumed volume for each oxide, which the added thickness mostly repeats.", "note": "This is one small glass. Its step scatters from glass to glass by 0.6 to 1.2 V, depending on the layer, so only the mean of many is a prediction. A state's shares are as our DFT code divides it among the atoms, and another division would give other shares.", "caution": "Some of these results are doubtful; see the notes after them.", "zero_of_the_shifts": "The blank only adds HfO₂ to HfO₂, which should shift nothing, yet its vacuum step lies 0.26 ± 0.05 V from that of the stack with no layer, for an unknown cause. So the zero of these shifts is unsure by about that much, and those from the blank were mostly more negative than the measured ones.", "threshold_shift_of_all_cells_V": {"mean": -0.531, "standard_error": 0.08, "cells": 126, "mean_from_the_stack_with_no_layer": -0.278}, "r2SCAN": {"vacuum_step_hafnia_less_silica_eV": -1.093, "slab_gap_eV": 4.362, "highest_filled_state_shares": {"O": 0.95, "Si": 0.0, "Hf": 0.05, "Sm": 0.0, "P": 0.0}, "lowest_empty_state_shares": {"O": 0.44, "Si": 0.0, "Hf": 0.53, "Sm": 0.03, "P": 0.0}, "threshold_shift_V": -0.834, "largest_force_left_eV_per_angstrom": 0.095, "dopants": {"P": {"effective_coordination_number": 3.96, "oxygen_bond_angstrom": 1.534, "share_of_its_oxygens_on_Si": 0.12, "share_of_its_oxygens_on_Hf": 0.38}, "Sm": {"effective_coordination_number": 5.56, "oxygen_bond_angstrom": 2.322, "share_of_its_oxygens_on_Si": 0.32, "share_of_its_oxygens_on_Hf": 0.57}}, "Si_O_Si_bridges": 44, "oxygens_on_one_Si": 8, "O_O_bonds": 0}, "structure_from_the_learned_potentials": {"cell_angstrom": [10.5, 10.5, 30.0], "elements": "O O O O Si O O Si Si Si O O Si O O O O Si Si O O O O O Si Si O Si O O O O O Si Si Si O Si Si Si Si O O O O O O Si O O O O O O O O O O Si Si Si O O Si O O Si O O O Si O O O O O Hf O O Hf O O O O Hf O O O O O O O Hf O Hf O Hf O O Hf O O Hf Hf Hf Hf O Hf Hf O O Hf O O Hf O O O O O O Hf Hf O Hf O O O O O Hf Hf Hf O O Hf O Hf O O Hf O O O O O Sm O O O Sm Sm O P Sm O O Sm Sm O O O O O O P", "tags": "1011010000011000100100010110010101111111100011011001010111101110100100012111122221221221111122111222111211122112121221212111211212122222122112221111111111111111111111", "positions_angstrom": [[2.336, 6.595, 10.55], [8.428, 9.501, 7.589], [1.349, 2.626, 9.69], [9.79, 7.078, 12.984], [6.46, 1.243, 6.113], [7.582, 6.598, 11.599], [7.334, 5.438, 5.83], [0.918, 10.482, 6.627], [5.293, 10.36, 8.358], [8.407, 6.592, 6.288], [3.147, 2.494, 6.196], [8.728, 4.679, 12.82], [6.587, 7.797, 11.141], [2.041, 4.934, 6.166], [6.105, 4.55, 8.08], [6.341, 0.931, 7.705], [5.178, 10.327, 9.952], [0.314, 2.493, 8.44], [7.405, 8.448, 8.285], [1.868, 9.863, 10.229], [0.814, 1.424, 7.35], [8.409, 8.034, 5.458], [5.873, 8.886, 7.896], [4.486, 5.024, 10.351], [0.693, 5.272, 7.034], [5.205, 10.172, 11.571], [5.459, 1.186, 12.084], [3.574, 0.929, 6.241], [9.287, 2.164, 8.833], [5.426, 2.755, 9.861], [3.861, 0.274, 7.717], [3.744, 9.721, 12.091], [2.281, 0.068, 5.729], [0.537, 9.442, 9.41], [6.652, 5.578, 15.879], [9.122, 6.098, 11.952], [6.514, 3.52, 12.162], [0.857, 6.533, 9.859], [9.118, 1.334, 10.221], [7.282, 4.085, 13.466], [2.264, 10.215, 11.744], [7.872, 6.982, 7.78], [10.147, 10.115, 5.678], [5.003, 0.852, 5.443], [6.349, 9.134, 12.074], [0.124, 7.975, 9.859], [0.218, 3.897, 7.699], [6.243, 2.272, 11.175], [2.15, 1.33, 11.869], [9.927, 5.966, 6.263], [1.153, 6.205, 8.262], [5.033, 7.339, 10.922], [7.592, 0.254, 5.452], [1.099, 2.999, 15.027], [3.555, 4.084, 8.207], [7.616, 1.483, 10.737], [3.608, 5.808, 12.713], [7.898, 2.925, 14.445], [1.175, 2.483, 11.287], [6.264, 4.364, 6.448], [3.825, 6.231, 11.199], [9.811, 10.406, 9.914], [10.171, 5.697, 10.705], [4.898, 4.13, 9.12], [10.057, 2.035, 11.405], [6.743, 2.852, 5.998], [3.355, 4.049, 6.581], [1.253, 3.672, 12.35], [0.94, 9.397, 7.831], [4.732, 4.597, 5.892], [8.635, 9.6, 5.98], [7.398, 8.426, 9.879], [4.624, 9.6, 22.742], [3.02, 7.746, 16.658], [5.402, 6.322, 16.654], [8.565, 4.314, 20.934], [9.795, 4.204, 19.234], [7.393, 0.853, 24.501], [2.095, 9.598, 22.536], [0.853, 2.6, 24.124], [7.392, 7.856, 24.513], [5.835, 6.961, 19.415], [7.392, 4.348, 24.508], [4.949, 4.354, 24.55], [4.188, 1.013, 18.649], [4.949, 7.848, 24.553], [4.628, 2.602, 22.737], [3.323, 7.859, 20.938], [2.789, 0.83, 20.63], [0.897, 4.634, 20.408], [0.336, 9.799, 19.081], [0.453, 2.335, 19.458], [6.098, 2.6, 24.13], [9.871, 9.599, 22.744], [1.92, 6.001, 16.915], [3.227, 2.859, 18.812], [7.08, 2.522, 20.446], [4.951, 0.852, 24.553], [7.344, 6.108, 22.552], [6.096, 9.6, 24.134], [6.204, 4.275, 19.841], [3.383, 9.395, 18.774], [9.569, 0.937, 19.014], [0.848, 6.1, 24.126], [2.114, 2.843, 20.47], [2.089, 9.363, 20.366], [8.665, 1.096, 20.813], [3.51, 7.85, 23.021], [6.092, 6.101, 24.134], [0.936, 7.561, 20.108], [0.623, 4.444, 17.657], [8.757, 7.852, 23.035], [3.261, 6.041, 18.63], [7.342, 9.602, 22.548], [7.281, 6.032, 20.374], [4.627, 6.102, 22.734], [10.205, 4.354, 24.555], [8.365, 2.785, 18.752], [2.146, 7.853, 24.5], [3.386, 4.383, 20.966], [9.873, 6.104, 22.74], [2.35, 6.088, 20.469], [4.636, 7.68, 18.003], [10.089, 1.605, 17.07], [3.513, 4.351, 23.018], [8.58, 7.682, 20.753], [5.873, 9.284, 17.605], [2.099, 2.603, 22.536], [3.05, 4.337, 16.337], [2.146, 4.347, 24.493], [1.37, 2.607, 16.923], [3.515, 0.85, 23.019], [8.761, 4.352, 23.033], [10.206, 0.852, 24.553], [9.875, 2.604, 22.741], [0.851, 9.598, 24.125], [2.462, 0.96, 17.392], [8.763, 0.851, 23.03], [2.146, 0.848, 24.489], [1.218, 5.939, 15.044], [9.692, 7.794, 19.043], [2.097, 6.107, 22.54], [10.204, 7.848, 24.557], [7.348, 2.606, 22.546], [8.805, 5.94, 18.874], [7.984, 6.413, 15.782], [4.838, 4.224, 17.966], [10.162, 0.666, 13.82], [1.224, 9.52, 12.806], [1.948, 0.178, 14.93], [2.526, 4.555, 14.061], [9.835, 7.104, 15.111], [6.323, 5.074, 14.31], [7.329, 9.737, 17.312], [9.992, 2.781, 13.667], [0.377, 7.368, 17.351], [5.387, 2.002, 17.417], [7.478, 2.13, 16.629], [1.702, 9.469, 16.874], [8.365, 8.656, 17.673], [0.162, 9.102, 15.111], [7.661, 0.402, 18.304], [5.521, 1.399, 20.113], [6.743, 4.208, 16.753], [7.44, 10.37, 15.948], [0.744, 10.174, 14.166]]}, "structure_after_r2SCAN": {"cell_angstrom": [10.5, 10.5, 30.0], "elements": "O O O O Si O O Si Si Si O O Si O O O O Si Si O O O O O Si Si O Si O O O O O Si Si Si O Si Si Si Si O O O O O O Si O O O O O O O O O O Si Si Si O O Si O O Si O O O Si O O O O O Hf O O Hf O O O O Hf O O O O O O O Hf O Hf O Hf O O Hf O O Hf Hf Hf Hf O Hf Hf O O Hf O O Hf O O O O O O Hf Hf O Hf O O O O O Hf Hf Hf O O Hf O Hf O O Hf O O O O O Sm O O O Sm Sm O P Sm O O Sm Sm O O O O O O P", "tags": "1011010000011000100100010110010101111111100011011001010111101110100100012111122221221221111122111222111211122112121221212111211212122222122112221111111111111111111111", "positions_angstrom": [[2.379, 6.669, 10.494], [8.428, 9.501, 7.589], [1.398, 2.631, 9.639], [9.897, 7.169, 12.875], [6.46, 1.243, 6.113], [7.628, 6.656, 11.564], [7.334, 5.438, 5.83], [0.918, 10.482, 6.627], [5.293, 10.36, 8.358], [8.407, 6.592, 6.288], [3.147, 2.494, 6.196], [8.78, 4.784, 12.79], [6.636, 7.852, 11.1], [2.041, 4.934, 6.166], [6.105, 4.55, 8.08], [6.341, 0.931, 7.705], [5.209, 10.363, 9.953], [0.314, 2.493, 8.44], [7.405, 8.448, 8.285], [1.932, 9.818, 10.198], [0.814, 1.424, 7.35], [8.409, 8.034, 5.458], [5.873, 8.886, 7.896], [4.489, 5.052, 10.336], [0.693, 5.272, 7.034], [5.242, 10.201, 11.572], [5.5, 1.215, 12.092], [3.574, 0.929, 6.241], [9.287, 2.164, 8.833], [5.445, 2.774, 9.879], [3.861, 0.274, 7.717], [3.79, 9.728, 12.086], [2.281, 0.068, 5.729], [0.564, 9.451, 9.416], [6.802, 5.69, 15.819], [9.175, 6.172, 11.899], [6.565, 3.564, 12.146], [0.884, 6.561, 9.845], [9.172, 1.374, 10.252], [7.357, 4.157, 13.425], [2.318, 10.222, 11.7], [7.872, 6.982, 7.78], [10.147, 10.115, 5.678], [5.003, 0.852, 5.443], [6.376, 9.151, 12.071], [0.12, 7.988, 9.848], [0.218, 3.897, 7.699], [6.291, 2.298, 11.179], [2.217, 1.335, 11.788], [9.927, 5.966, 6.263], [1.153, 6.205, 8.262], [5.109, 7.406, 10.74], [7.592, 0.254, 5.452], [1.38, 3.114, 15.053], [3.555, 4.084, 8.207], [7.668, 1.506, 10.768], [3.759, 6.049, 12.651], [7.999, 3.016, 14.394], [1.268, 2.522, 11.239], [6.264, 4.364, 6.448], [3.887, 6.342, 11.105], [9.881, 10.448, 9.952], [10.211, 5.699, 10.671], [4.898, 4.13, 9.12], [10.136, 2.123, 11.388], [6.743, 2.852, 5.998], [3.355, 4.049, 6.581], [1.457, 3.722, 12.275], [0.94, 9.397, 7.831], [4.732, 4.597, 5.892], [8.635, 9.6, 5.98], [7.472, 8.503, 9.871], [4.983, 9.764, 22.747], [3.304, 7.887, 16.643], [5.594, 6.474, 16.6], [8.937, 4.484, 20.946], [10.11, 4.342, 19.24], [7.752, 1.017, 24.507], [2.454, 9.762, 22.541], [1.212, 2.764, 24.13], [7.751, 8.02, 24.519], [6.127, 6.949, 19.323], [7.751, 4.513, 24.513], [5.308, 4.518, 24.556], [4.478, 1.148, 18.672], [5.308, 8.012, 24.558], [4.987, 2.766, 22.742], [3.659, 8.018, 20.937], [3.105, 0.984, 20.63], [1.221, 4.793, 20.398], [0.655, 9.944, 19.087], [0.78, 2.49, 19.451], [6.456, 2.764, 24.136], [10.23, 9.763, 22.75], [2.202, 6.138, 16.891], [3.494, 2.984, 18.827], [7.427, 2.624, 20.479], [5.309, 1.016, 24.558], [7.702, 6.273, 22.558], [6.455, 9.764, 24.139], [6.573, 4.392, 19.981], [3.689, 9.554, 18.775], [9.909, 1.082, 19.001], [1.206, 6.264, 24.132], [2.42, 3.01, 20.489], [2.415, 9.514, 20.381], [9.032, 1.251, 20.83], [3.868, 8.014, 23.027], [6.451, 6.265, 24.139], [1.246, 7.728, 20.143], [0.894, 4.603, 17.647], [9.115, 8.016, 23.04], [3.509, 6.228, 18.631], [7.701, 9.766, 22.554], [7.621, 6.172, 20.38], [4.985, 6.266, 22.739], [10.564, 4.518, 24.56], [8.68, 2.91, 18.763], [2.505, 8.017, 24.505], [3.718, 4.55, 20.95], [10.231, 6.268, 22.746], [2.649, 6.256, 20.484], [4.902, 7.828, 17.988], [10.457, 1.696, 17.081], [3.871, 4.515, 23.024], [8.897, 7.836, 20.751], [6.206, 9.376, 17.665], [2.458, 2.767, 22.541], [3.3, 4.42, 16.401], [2.505, 4.511, 24.498], [1.741, 2.794, 16.946], [3.873, 1.014, 23.024], [9.119, 4.516, 23.039], [10.564, 1.016, 24.559], [10.234, 2.768, 22.746], [1.21, 9.762, 24.131], [2.857, 1.138, 17.301], [9.122, 1.016, 23.036], [2.504, 1.012, 24.495], [1.518, 6.031, 15.018], [10.015, 7.927, 19.053], [2.455, 6.271, 22.545], [10.562, 8.012, 24.563], [7.707, 2.77, 22.552], [9.118, 6.078, 18.88], [8.12, 6.518, 15.607], [5.159, 4.45, 18.142], [10.279, 0.772, 13.795], [1.266, 9.57, 12.773], [2.136, 0.316, 14.786], [2.903, 4.601, 14.041], [10.061, 7.203, 15.053], [6.367, 5.108, 14.293], [7.654, 9.805, 17.323], [10.19, 2.942, 13.707], [0.679, 7.468, 17.372], [5.671, 2.12, 17.452], [7.735, 2.229, 16.609], [1.947, 9.654, 16.846], [8.681, 8.705, 17.644], [0.327, 9.269, 15.126], [8.029, 0.461, 18.307], [5.85, 1.542, 20.122], [6.998, 4.382, 16.758], [7.718, 10.404, 15.946], [0.882, 10.3, 14.125]]}, "notes_on_the_results": {"known_limit": "Where our DFT code holds a lanthanide's 4f shell in the core, it uses pslibrary's PAW files with an added f projector. That projector was set by agreement with VASP, so a repeat in VASP isn't wholly independent. "}, "run_times": ["melt and quench of 2 cells with the learned potential PET-MAD, 64 runs (166 atoms): 2,978 to 6,451 s each on 4 vCPUs (AMD EPYC, Intel Xeon).", "r²SCAN relaxation in our DFT code, 128 runs (166 atoms): 169 to 1,270 s each on 16 vCPUs (AMD EPYC, Intel Xeon).", "HSE06 single point in our DFT code, 3 runs (166 atoms): 434 to 578 s each on 16 vCPUs (AMD EPYC)."]}